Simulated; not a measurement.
{"material": "amorphous Fe₆₂P₁₇Co₁₄Ni₇", "nominal_atomic_percent": {"Co": 14.0, "Fe": 62.0, "Ni": 7.0, "P": 17.0}, "how_its_cells_were_made": "The learned potential PET-OMat-S 1.0 cooled 4 melts of about 100 atoms (starting temperature 1500 to 1800 K) at 17 to 20 K/ps, with its pressure corrected to DFT's, to 45% of their starting temperature, and then to 300 K in a few ps. VASP, in r²SCAN at one k-point, with collinear spin from a ferromagnetic start, then relaxed each glass's atoms and volume at 0 K. So fast a quench leaves more disorder than a real glass has, and the composition may really crystallise or unmix.", "cell": "Number 1 of 4. One cell's values scatter about the glass's.", "atoms_in_the_cell": {"Co": 14, "Fe": 61, "Ni": 7, "P": 16}, "structure": {"method": "A learned potential's quench, relaxed in r²SCAN by VASP.", "cubic_cell_side_angstrom": 10.465, "positions_angstrom": {"Co": [[8.0, 8.15, 0.15], [3.89, 2.02, 1.7], [2.75, 8.75, 4.54], [0.77, 1.9, 4.28], [2.39, 6.57, 4.0], [9.12, 6.3, 2.0], [1.28, 5.64, 6.1], [2.38, 1.51, 10.25], [1.66, 8.5, 2.28], [4.7, 7.51, 7.66], [2.77, 7.47, 0.51], [6.28, 1.02, 8.13], [8.78, 5.88, 9.95], [10.1, 3.9, 6.58]], "Fe": [[2.89, 9.28, 7.25], [7.15, 7.82, 6.78], [4.07, 0.33, 8.98], [8.09, 5.29, 7.49], [8.19, 9.54, 8.12], [0.45, 9.85, 3.88], [0.24, 7.37, 0.19], [9.08, 2.6, 4.72], [9.06, 8.85, 5.29], [1.39, 5.76, 1.99], [1.57, 0.77, 7.92], [8.11, 0.06, 10.28], [6.26, 6.96, 2.91], [2.17, 7.28, 8.4], [10.12, 0.47, 6.19], [6.09, 1.5, 5.46], [8.37, 2.12, 7.1], [7.74, 6.59, 4.78], [4.33, 5.85, 9.54], [4.97, 7.56, 5.21], [2.91, 3.83, 0.23], [4.5, 8.72, 2.95], [5.78, 0.86, 0.33], [6.08, 9.31, 9.47], [3.29, 2.25, 4.37], [3.9, 9.93, 0.93], [9.14, 3.63, 8.96], [7.48, 4.62, 3.15], [7.93, 1.41, 1.7], [5.53, 9.64, 6.85], [10.0, 2.12, 0.38], [7.2, 3.89, 5.58], [8.27, 3.95, 0.92], [8.33, 0.32, 3.83], [6.62, 4.61, 9.65], [9.93, 3.85, 2.63], [5.44, 0.76, 3.0], [1.0, 3.29, 8.71], [5.71, 5.51, 7.0], [0.15, 8.89, 8.04], [9.65, 6.69, 6.34], [2.78, 0.23, 3.05], [1.88, 2.87, 6.31], [3.28, 4.35, 2.72], [6.03, 2.99, 1.43], [9.59, 9.17, 1.73], [7.44, 2.26, 9.79], [5.19, 3.48, 3.76], [0.96, 8.32, 5.93], [3.52, 4.82, 5.21], [6.73, 9.49, 1.78], [1.97, 9.51, 9.71], [4.68, 3.28, 6.6], [4.91, 2.96, 9.58], [0.02, 7.21, 3.79], [0.18, 5.71, 8.38], [1.27, 4.25, 4.2], [6.54, 9.24, 4.53], [2.96, 4.87, 7.8], [0.15, 4.54, 0.35], [1.58, 2.71, 2.09]], "Ni": [[9.8, 1.11, 8.68], [5.33, 7.6, 0.66], [1.15, 0.2, 1.29], [3.91, 1.07, 6.7], [1.97, 0.33, 5.55], [5.18, 5.14, 1.35], [6.65, 6.92, 9.01]], "P": [[7.09, 6.11, 0.91], [10.26, 9.89, 10.12], [3.0, 7.02, 6.25], [10.09, 1.19, 2.54], [8.88, 7.38, 8.39], [4.35, 10.28, 4.88], [6.64, 3.36, 7.8], [3.82, 6.62, 2.23], [9.44, 4.99, 4.67], [7.08, 2.36, 3.54], [8.22, 8.25, 3.2], [5.72, 5.44, 4.64], [3.98, 8.44, 9.46], [7.7, 0.06, 6.19], [1.91, 5.68, 9.94], [3.11, 2.5, 8.3]]}}, "density": {"method": "The volume that VASP's r²SCAN gave after the learned potential's quench.", "known_error": "Against 31 measured amorphous metals it was 3% high on average, and its root-mean-square error in a change was 9%.", "g_per_cm3": 7.44}}